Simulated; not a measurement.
{"material": "amorphous SiO₂/largely crystalline HfO₂ with an oxide layer of 75% Tc and 25% Zr", "family": "dipole layers between amorphous silica and largely crystalline hafnia", "design": {"dopant": "Tc", "codopant": "Zr", "share": 25}, "added_cations_1e14_per_cm2": {"Tc": 5.44, "Zr": 1.81}, "method": "Learned potentials made this structure. NEP89 quenched the two films, and PET-MAD relaxed them, and then, with every mass set to 25 u, melted the middle of the stack at 5000 K, held it at 3200 K for 4.5 ps, cooled it to 1400 K in 9 ps and then to 100 K, and relaxed it. r²SCAN at 500 eV (PAW, Γ point, dipole correction) then relaxed it for up to 12 steps, towards 0.12 eV/Å. Atoms tagged 0 stayed where the potentials put them, and those tagged 2 moved as one body. The undoped stacks' and crystalline oxides' values were calculated beforehand in the DFT code, with the same PAW files. A threshold shift is the vacuum step of a blank, which is the same stack with a layer of HfO₂, less this stack's. In trials with Tc alone, no chain of bonds joined the silica to the hafnia in 8 of 11 cells. The shift of such a cell is that of two separate faces with the oxide between them, and not of a bonded gate stack.", "check_against_measurements": "This method missed its check: for six elements, differences between mean shifts were 0.32 V off, where 0.25 was allowed and predicting no change gives 0.44. That supports a large change's direction, and not its size. The other quantities are unchecked. No measured shift was compared for Tc. No measured shift was compared for Zr.", "limits": "There is no silicon channel, gate metal or fixed charge, and the layer was put at the interface by hand. The potentials have no explicit long-range electrostatics. PET-MAD's energies favour large dipoles more than r²SCAN's do, so it probably exaggerates differences between layers. The slab's free faces can set its gap. The melt's height is fixed by an assumed volume for each oxide, which the added thickness mostly repeats.", "note": "This is one small glass. Its step scatters from glass to glass by 0.6 to 1.2 V, depending on the layer, so only the mean of many is a prediction. A state's shares are as the DFT code divides it among the atoms, and another division would give other shares.", "zero_of_the_shifts": "The blank only adds HfO₂ to HfO₂, which should shift nothing, yet its vacuum step lies 0.26 ± 0.05 V from that of the stack with no layer, for an unknown cause. So the zero of these shifts is unsure by about that much, and those from the blank were mostly more negative than the measured ones. This layer's mean shift is negative from the blank and positive from the stack with no layer, so the calculation doesn't show which way it moves a threshold.", "left_out_of_the_mean_because": "the gap was under 0.2 eV", "r2SCAN": {"vacuum_step_hafnia_less_silica_eV": -2.861, "slab_gap_eV": 0.029, "highest_filled_state_shares": {"Si": 0.04, "O": 0.96, "Hf": 0.0, "Tc": 0.0, "Zr": 0.0}, "lowest_empty_state_shares": {"Si": 0.0, "O": 0.45, "Hf": 0.03, "Tc": 0.51, "Zr": 0.01}, "threshold_shift_V": 1.488, "largest_force_left_eV_per_angstrom": 0.299, "dopants": {"Tc": {"effective_coordination_number": 4.25, "oxygen_bond_angstrom": 1.744, "share_of_its_oxygens_on_Si": 0.04, "share_of_its_oxygens_on_Hf": 0.44}, "Zr": {"effective_coordination_number": 6.09, "oxygen_bond_angstrom": 2.113, "share_of_its_oxygens_on_Si": 0.0, "share_of_its_oxygens_on_Hf": 0.69}}, "Si_O_Si_bridges": 48, "oxygens_on_one_Si": 1, "O_O_bonds": 0}, "structure_from_the_learned_potentials": {"cell_angstrom": [10.5, 10.5, 32.0], "elements": "Si Si Si O Si O Si O O O O Si Si Si Si O O Si O Si Si O O Si O Si O O Si O O Si O Si O Si Si O Si Si Si O O O O O O O O Si O O O O Si O O O O O O O O O O O O O O O O O O Hf Hf O O O O O O O O O Hf O O O O O O O O Hf O O O Hf O Hf O O Hf O Hf Hf Hf O O O Hf O O Hf Hf O O Hf O O Hf Hf O O O Hf Hf O O Hf Hf O Hf O O O O Hf Hf O O Hf O O O O O Tc O O O Tc Tc O O Zr O O Tc O Tc O O Tc O O O O O O O O O O O Zr O", "tags": "101111000111011101011101101001101000010001110000010101001001000001010111211112112111222122212111221211221122222222112222112121111211212112121221111111111111111111111111111111111", "positions_angstrom": [[2.822, 6.566, 11.638], [4.583, 10.281, 6.379], [5.62, 5.923, 11.338], [8.626, 10.157, 12.442], [9.325, 9.038, 13.392], [8.274, 3.913, 10.337], [7.96, 3.932, 8.765], [3.571, 0.845, 5.622], [2.392, 4.998, 7.884], [6.026, 8.687, 14.652], [5.831, 6.752, 9.955], [8.492, 6.366, 12.122], [2.43, 1.911, 6.138], [2.931, 1.2, 11.705], [4.501, 3.15, 10.627], [2.849, 0.881, 10.086], [4.439, 0.126, 7.982], [1.822, 3.814, 11.516], [9.932, 1.533, 7.638], [9.382, 3.702, 11.493], [9.451, 0.765, 11.532], [4.356, 6.458, 12.181], [4.771, 2.489, 9.16], [1.257, 9.345, 11.913], [5.508, 4.325, 11.033], [3.667, 1.329, 8.784], [3.05, 6.493, 10.018], [2.744, 3.464, 5.71], [8.448, 7.494, 6.936], [8.826, 7.526, 13.197], [4.425, 1.95, 11.749], [3.612, 7.319, 6.666], [2.005, 5.262, 12.238], [7.721, 10.218, 6.198], [0.664, 5.128, 6.018], [2.115, 6.365, 8.715], [6.062, 6.389, 8.405], [9.18, 2.246, 12.18], [2.249, 4.91, 6.259], [8.604, 1.15, 8.491], [9.87, 1.815, 6.034], [0.485, 0.352, 11.505], [0.312, 8.666, 10.535], [8.906, 6.85, 10.631], [9.361, 3.34, 5.696], [0.924, 1.578, 5.569], [7.606, 2.42, 8.306], [9.434, 7.773, 8.214], [8.337, 8.736, 5.896], [10.083, 7.499, 9.696], [4.711, 6.505, 7.545], [3.01, 3.773, 10.419], [7.852, 10.403, 7.81], [2.66, 6.566, 15.152], [9.651, 4.77, 6.44], [9.295, 4.494, 8.013], [0.629, 6.323, 9.317], [6.132, 10.405, 5.853], [3.072, 6.178, 5.61], [9.202, 4.955, 12.513], [4.128, 8.732, 6.08], [7.008, 7.414, 7.63], [8.808, 6.131, 6.106], [6.715, 4.896, 8.394], [2.352, 7.602, 7.676], [0.399, 9.132, 13.344], [8.712, 0.802, 5.454], [2.122, 7.913, 12.047], [2.51, 1.845, 7.766], [8.847, 0.811, 10.029], [6.908, 6.16, 12.257], [0.357, 3.758, 10.838], [8.716, 1.683, 26.472], [2.904, 6.756, 22.465], [8.375, 10.401, 22.405], [7.187, 5.253, 22.58], [3.152, 4.615, 17.133], [8.685, 3.434, 24.518], [0.443, 1.524, 19.026], [2.215, 8.736, 22.649], [1.031, 8.669, 26.546], [2.011, 1.706, 22.75], [6.891, 3.512, 20.858], [4.539, 10.41, 20.871], [4.84, 5.172, 25.002], [8.719, 8.676, 26.482], [8.683, 10.423, 24.526], [0.993, 8.888, 16.416], [5.96, 3.425, 24.706], [3.47, 1.676, 26.484], [8.688, 6.934, 24.516], [4.594, 1.732, 22.807], [0.715, 6.928, 24.716], [5.573, 5.172, 21.164], [10.258, 6.564, 17.378], [9.737, 5.182, 22.844], [3.471, 8.667, 26.472], [7.429, 6.925, 26.098], [1.189, 6.99, 21.262], [10.096, 5.18, 25.003], [9.736, 3.407, 20.851], [6.872, 6.968, 20.594], [7.424, 3.429, 26.098], [3.436, 6.905, 24.524], [8.386, 6.785, 22.227], [3.226, 0.027, 22.414], [10.096, 8.675, 25.015], [3.43, 10.428, 24.527], [3.431, 3.416, 24.518], [3.469, 5.163, 26.478], [10.096, 1.677, 25.01], [1.029, 1.678, 26.54], [1.026, 5.178, 26.536], [7.427, 10.427, 26.106], [0.663, 8.922, 21.264], [4.627, 2.132, 16.3], [0.708, 3.427, 24.72], [2.18, 10.423, 26.115], [6.28, 8.673, 26.53], [0.709, 10.425, 24.732], [8.348, 3.468, 22.36], [3.009, 4.302, 19.244], [6.275, 5.176, 26.527], [6.944, 10.332, 20.911], [8.716, 5.184, 26.469], [3.149, 3.429, 22.429], [0.653, 5.028, 21.261], [9.759, 10.478, 20.983], [3.044, 5.411, 20.865], [2.179, 6.919, 26.109], [9.48, 5.162, 18.708], [9.778, 8.596, 22.758], [4.839, 1.677, 25.008], [7.249, 8.544, 22.47], [6.277, 1.682, 26.531], [9.793, 1.712, 22.878], [4.835, 9.117, 22.853], [4.847, 8.671, 25.005], [0.546, 1.661, 21.256], [5.955, 10.426, 24.721], [6.664, 0.391, 16.077], [2.18, 3.423, 26.107], [5.961, 6.922, 24.707], [4.53, 5.008, 22.909], [1.805, 0.037, 20.896], [10.236, 1.089, 16.369], [4.961, 5.384, 19.139], [5.74, 8.772, 21.216], [0.412, 8.685, 19.134], [9.222, 3.362, 17.756], [5.709, 1.56, 18.843], [9.686, 1.645, 17.852], [3.852, 5.635, 15.876], [3.881, 10.287, 17.529], [2.011, 2.426, 12.346], [5.841, 1.671, 21.079], [8.779, 9.377, 14.955], [2.654, 10.26, 12.344], [7.142, 9.331, 15.706], [4.659, 7.16, 21.505], [4.334, 1.392, 17.775], [4.542, 4.674, 14.701], [1.009, 4.932, 19.123], [0.949, 7.836, 17.706], [7.31, 1.674, 22.549], [9.377, 6.101, 20.491], [5.09, 6.639, 16.632], [1.796, 3.261, 20.819], [4.39, 3.289, 20.731], [8.389, 0.698, 18.344], [1.85, 5.003, 22.958], [2.499, 7.23, 17.988], [5.436, 8.609, 19.453], [3.034, 2.295, 18.541], [7.163, 8.39, 17.157], [6.151, 6.868, 18.487], [7.723, 5.798, 18.157]]}, "structure_after_r2SCAN": {"cell_angstrom": [10.5, 10.5, 32.0], "elements": "Si Si Si O Si O Si O O O O Si Si Si Si O O Si O Si Si O O Si O Si O O Si O O Si O Si O Si Si O Si Si Si O O O O O O O O Si O O O O Si O O O O O O O O O O O O O O O O O O Hf Hf O O O O O O O O O Hf O O O O O O O O Hf O O O Hf O Hf O O Hf O Hf Hf Hf O O O Hf O O Hf Hf O O Hf O O Hf Hf O O O Hf Hf O O Hf Hf O Hf O O O O Hf Hf O O Hf O O O O O Tc O O O Tc Tc O O Zr O O Tc O Tc O O Tc O O O O O O O O O O O Zr O", "tags": "101111000111011101011101101001101000010001110000010101001001000001010111211112112111222122212111221211221122222222112222112121111211212112121221111111111111111111111111111111111", "positions_angstrom": [[2.829, 6.58, 11.619], [4.583, 10.281, 6.379], [5.618, 5.938, 11.33], [8.622, 10.157, 12.442], [9.319, 9.033, 13.385], [8.263, 3.921, 10.347], [7.96, 3.932, 8.765], [3.571, 0.845, 5.622], [2.392, 4.998, 7.884], [6.025, 8.926, 14.279], [5.835, 6.763, 9.957], [8.481, 6.366, 12.124], [2.43, 1.911, 6.138], [2.925, 1.221, 11.703], [4.496, 3.16, 10.617], [2.855, 0.874, 10.097], [4.439, 0.126, 7.982], [1.816, 3.833, 11.506], [9.932, 1.533, 7.638], [9.373, 3.712, 11.492], [9.426, 0.777, 11.529], [4.358, 6.499, 12.173], [4.771, 2.489, 9.16], [1.251, 9.359, 11.921], [5.488, 4.341, 11.04], [3.667, 1.329, 8.784], [3.059, 6.488, 10.013], [2.744, 3.464, 5.71], [8.448, 7.494, 6.936], [8.825, 7.522, 13.205], [4.411, 1.974, 11.759], [3.612, 7.319, 6.666], [2.013, 5.282, 12.232], [7.721, 10.218, 6.198], [0.664, 5.128, 6.018], [2.115, 6.365, 8.715], [6.062, 6.389, 8.405], [9.187, 2.253, 12.189], [2.249, 4.91, 6.259], [8.604, 1.15, 8.491], [9.87, 1.815, 6.034], [0.466, 0.345, 11.486], [0.302, 8.661, 10.559], [8.902, 6.85, 10.641], [9.361, 3.34, 5.696], [0.924, 1.578, 5.569], [7.606, 2.42, 8.306], [9.434, 7.773, 8.214], [8.337, 8.736, 5.896], [10.065, 7.495, 9.69], [4.711, 6.505, 7.545], [2.999, 3.773, 10.414], [7.852, 10.403, 7.81], [2.636, 6.96, 14.935], [9.651, 4.77, 6.44], [9.295, 4.494, 8.013], [0.639, 6.338, 9.351], [6.132, 10.405, 5.853], [3.072, 6.178, 5.61], [9.195, 4.957, 12.528], [4.128, 8.732, 6.08], [7.008, 7.414, 7.63], [8.808, 6.131, 6.106], [6.715, 4.896, 8.394], [2.352, 7.602, 7.676], [0.395, 9.134, 13.354], [8.712, 0.802, 5.454], [2.13, 7.936, 12.021], [2.51, 1.845, 7.766], [8.842, 0.814, 10.034], [6.9, 6.158, 12.266], [0.348, 3.783, 10.846], [8.618, 1.851, 26.19], [2.846, 6.89, 22.164], [8.332, 10.563, 22.124], [7.103, 5.491, 22.248], [3.025, 5.007, 16.909], [8.587, 3.602, 24.235], [0.362, 1.874, 18.724], [2.22, 8.9, 22.308], [0.933, 8.837, 26.263], [1.908, 1.896, 22.448], [6.812, 3.697, 20.618], [4.448, 10.68, 20.552], [4.742, 5.339, 24.72], [8.621, 8.844, 26.199], [8.585, 10.591, 24.243], [1.225, 9.542, 16.265], [5.862, 3.593, 24.423], [3.372, 1.844, 26.202], [8.59, 7.102, 24.234], [4.507, 1.918, 22.532], [0.617, 7.096, 24.434], [5.495, 5.363, 20.846], [10.575, 7.014, 16.86], [9.634, 5.387, 22.553], [3.373, 8.835, 26.19], [7.331, 7.093, 25.816], [1.127, 7.138, 20.99], [9.998, 5.348, 24.721], [9.672, 3.532, 20.685], [6.867, 7.327, 20.244], [7.326, 3.597, 25.816], [3.338, 7.073, 24.242], [8.312, 6.999, 21.922], [3.144, 0.241, 22.109], [9.998, 8.842, 24.733], [3.332, 10.596, 24.245], [3.333, 3.584, 24.236], [3.371, 5.33, 26.196], [9.998, 1.845, 24.728], [0.931, 1.846, 26.258], [0.928, 5.345, 26.254], [7.329, 10.595, 25.824], [0.63, 9.083, 20.984], [5.034, 2.791, 16.133], [0.61, 3.595, 24.437], [2.082, 10.591, 25.833], [6.182, 8.84, 26.247], [0.611, 10.592, 24.45], [8.244, 3.647, 22.103], [2.956, 4.546, 18.961], [6.177, 5.344, 26.245], [6.884, 10.446, 20.606], [8.618, 5.352, 26.186], [3.084, 3.58, 22.15], [0.491, 5.188, 20.951], [9.699, 10.645, 20.678], [3.217, 5.773, 20.466], [2.081, 7.087, 25.826], [9.57, 5.767, 18.206], [9.734, 8.772, 22.469], [4.741, 1.844, 24.726], [7.189, 8.722, 22.247], [6.179, 1.85, 26.249], [9.707, 1.816, 22.608], [4.811, 9.423, 22.543], [4.749, 8.839, 24.723], [0.457, 1.843, 20.961], [5.857, 10.594, 24.439], [6.693, 0.804, 15.383], [2.082, 3.591, 25.824], [5.863, 7.089, 24.425], [4.434, 5.155, 22.62], [1.736, 0.224, 20.596], [10.453, 1.88, 15.984], [5.094, 5.577, 18.8], [5.663, 8.977, 20.945], [0.436, 8.893, 18.857], [9.192, 3.883, 17.544], [5.812, 1.774, 18.612], [9.724, 2.176, 17.457], [3.771, 5.911, 15.587], [4.161, 10.778, 16.846], [1.994, 2.442, 12.341], [5.764, 1.872, 20.794], [8.744, 9.397, 14.944], [2.621, 10.294, 12.376], [7.011, 9.664, 15.394], [4.782, 7.343, 21.472], [4.553, 1.815, 17.395], [4.267, 4.85, 14.408], [0.986, 5.245, 18.85], [1.164, 8.313, 17.38], [7.227, 1.816, 22.242], [9.301, 6.299, 20.126], [5.139, 6.794, 16.262], [1.754, 3.508, 20.495], [4.326, 3.499, 20.45], [8.426, 1.124, 17.644], [1.787, 5.164, 22.57], [2.722, 7.764, 17.719], [5.12, 8.729, 19.273], [3.153, 2.571, 18.148], [6.707, 9.008, 16.977], [6.109, 7.18, 18.139], [7.849, 6.498, 17.671]]}, "run_times": ["melt and quench of 2 cells with the learned potential PET-MAD, 64 runs (177 atoms): 2,389 to 5,946 s each on 4 vCPUs (AMD EPYC, Intel Xeon).", "r²SCAN relaxation, 128 runs (177 atoms): 175 to 1,146 s each on 16 vCPUs (AMD EPYC, Intel Xeon).", "HSE06 single point, 2 runs (177 atoms): 829 to 1,433 s each on 16 vCPUs (AMD EPYC, Intel Xeon)."]}